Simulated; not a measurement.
{"formula": "Ca3Ga3Al2", "space_group": "Cmcm", "property": "plasma frequency and Fermi velocity", "method": {"name": "r²SCAN", "program": "The DFT code and BoltzTraP2 26.3.1", "known_error": "In our tests on 28 metals, its plasma frequencies missed the measured ones by 13% in the median and were mostly too high, most of all in the magnets Fe and FeSn, at 1.7 and 2.6 times the measured."}, "notes": ["BoltzTraP2 interpolated the bands from 303 irreducible k-points. The sums over the Fermi surface are at 300 K, without spin–orbit coupling. The plasma frequency is Drude's, unscreened. All electrons are taken to have one mean free path λ, which isn't calculated. Correlations that make electrons heavier are left out."], "values": {"plasma_frequency_eV": 2.78, "rms_fermi_velocity_1e5_m_per_s": 4.89, "resistivity_times_mean_free_path_1e-16_ohm_m2": 32.9, "lowest_plasma_frequency_eV": 1.95, "highest_plasma_frequency_eV": 3.66, "resistivity_times_mean_free_path_along_best_axis_1e-16_ohm_m2": 19.7, "resistivity_times_mean_free_path_along_worst_axis_1e-16_ohm_m2": 62.6}, "structure": {"cell": {"a": 4.449, "b": 10.969, "c": 14.854}, "sites": [["Ca", "4c", 0, 0.1295, 0.25], ["Ca", "8f", 0, 0.4159, 0.1115], ["Ga", "4c", 0, 0.8313, 0.25], ["Ga", "8f", 0, 0.1102, 0.036], ["Al", "8f", 0, 0.2884, 0.5932]], "relaxed_in": "r²SCAN", "starting_structure": "a calculated one from the Alexandria database"}, "ground_state": {"method": "r²SCAN", "program": "dft", "energy_above_hull_meV_per_atom": 0, "magnetic_order": "none"}, "notes_on_the_results": {"notes": ["The plasma frequency is 3.66 eV along a, 2.43 along c and 1.95 along b, with a root mean square of 2.78. On their own k-mesh, these sums have 0.28 states per eV and atom at the Fermi level.", "The resistivity times λ is 19.7 × 10⁻¹⁶ Ω m² along a, 41.3 along c and 62.6 along b, with a harmonic mean of 32.9."]}, "run_times": {"this_property": ["r²SCAN single point with band energies, 5 runs (16 atoms, 180 k-points): from 15 s (bands at 60 k-points) to 35 s (bands at 320 k-points) on 16 vCPUs (AMD EPYC), summing to 2.0 min.", "BoltzTraP2, band interpolation and Boltzmann transport, 3 runs (16 atoms): from 3 s (9 bands, 60 irreducible k-points) to 5 s (10 bands, 303 irreducible k-points) on 4 vCPUs (AMD EPYC), summing to 11 s.", "Together these used 34 vCPU-minutes."]}}